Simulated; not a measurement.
{"capacitor": "A film of tetragonal (P4mm) BaTiO₃ (001), 17 cation planes thick, ending in TiO₂, at −2% strain, between SrO-ended SrRuO₃(001) electrodes", "model": "It's a periodic stack at 0 K, which starts as one domain with abrupt, coherent interfaces, though the search may move their outermost anions. One slab of the electrode joins the film's top to the next image's bottom, which shorts the capacitor. The cell's area is 15.1 Å², each plane has 1 of the film's cations, and the electrodes are strained onto it. The strain is biaxial, and counted from the stress-free polar bulk. Below, the bulk is a crystal that is held at the film's lattice in the plane, and relaxed across it. All but three planes at each face of the film move sideways as one, so in its middle the octahedra can't tilt, nor the film polarise in its plane. Each electrode is centred on the fourfold axis of a simple perovskite's cell, and the stack is held to whatever symmetry it has.", "method": "Plane-wave PAW DFT in VASP 6.6.1 at 520 eV, with 6 irreducible k-points, Gaussian smearing of 0.15 eV and no spin. For each face the learned potential PET-MAD proposed structures, from the registries that keep a simple perovskite's fourfold axis, at one orientation of the electrode. The whole stack's atoms and its third cell vector were then relaxed in r²SCAN+rVV10, with PET-MAD proposing the steps. Every other method is a single point on that structure. A barrier is the distance from the Fermi level to the film's band edge, extrapolated to its outermost cations along the straight line of the electrostatic potential at its middle's atoms, whose slope is the field. In a polar (001) fluorite that line is fitted with a tail from each face, which falls to 31% a plane, so its field is the one that the middle would have without the faces' distortions. r²SCAN+rVV10's edges are those of a crystal that repeats the film's middle, on a Γ-centred mesh and without spin–orbit coupling. Each other method's edges are those, moved by its difference from r²SCAN+rVV10 in the bulk. r²SCAN+rVV10, PBEsol, LDA and RPBE, whose gaps are too small, are each self-consistent in the whole stack, as is TASK, whose gap is wider. The values with HSE06's edges keep r²SCAN+rVV10's potential and Fermi level in the stack. The polarisation is the Berry phase of the crystal that repeats the middle, and the displacement field adds the electrons' response to the film's field, by PBEsol's optical permittivity. A layer's offset is null where it lacks a fifth or more of the bulk's anions. A contact is a pair within 1.2 times the sum of its covalent radii, and isn't a bond where anions lie between two metals.", "known_errors": "These ideal interfaces miss our marks against measured ones, which are rough, oxidised and full of defects. Our 52 barriers with HSE06's edges are a mean of 0.6 eV (28%) off, counting three that we couldn't calculate as wholly wrong, and their changes between electrodes 0.47 eV (94%), with 71% of signs right. In GaN the Fermi level always came out too near the valence band, by up to 1.2 eV. In our own tests, HSE06 in the whole stack differed from its edges alone by a mean of 0.15 eV, and by up to 0.7 (25%). An electrode twice as thick moved two stacks' barriers by up to 0.07 eV (3%), and Quantum ESPRESSO matched VASP's PBEsol barriers to a mean of 0.01 eV (under 1%). The barriers' changes on switching also miss our mark. Eight are a mean of 0.7 eV (130%) from measured ones, which is worse than guessing no change. SrRuO₃'s screening length on BaTiO₃ is 2.1 and 3.4 times two measured ones. An electrode twice as thick moved two stacks' changes by 0.05 eV (14 and 10%). Faces of nearly the same energy can have very different barriers, and the search can miss a lower one. Between HfO₂, Hf₀.₅Zr₀.₅O₂ and ZrO₂ on one electrode, beyond the usual shift between those films, 30% of the barriers differed by over 0.25 eV (14% of their mean), and the worst by 2.5 eV, which can reverse the change on switching. So such a difference may come from the face that was found, and not from the film or electrode.", "numerical_checks": "The relaxation took 6 DFT points, and left a largest force of 0.021 eV/Å. A single point with spin ended with moments of up to 1.52 µB, on Ru, and an energy 0.735 eV a cell lower. A finer k-mesh moves PBEsol's barriers by up to 0.035 eV (1.9% of its gap), and the voltage across the film from -1.103 to -1.087 V (by 1%). Spin moves r²SCAN+rVV10's barriers by up to 0.225 eV (9.9% of its gap), and the voltage across the film from -1.240 to -1.093 V (by 12%).", "doubts": ["Some of these results are doubtful; see the notes after them."], "the_film's_bulk": {"lattice": "held at the film's in the plane", "atoms_in_its_cell": 5, "that_cell's_r²SCAN+rVV10_edges_A": [3.886, 3.886, 4.187], "angles_deg": [90.0, 90.0, 90.0], "gaps_eV": {"r²SCAN+rVV10": 2.29, "PBEsol": 1.87, "LDA": 1.82, "RPBE": 1.96, "TASK": 2.68, "HSE06": 3.41}, "the_polar_phase's_r²SCAN+rVV10_polarisation_across_the_film_uC_per_cm2": 45.0, "its_PBEsol_optical_permittivity": 5.27}, "the_electrodes": {"crystal": "cubic perovskite SrRuO₃", "face": "SrO-ended SrRuO₃(001)", "r²SCAN+rVV10_bulk_a_b_c_A": [3.919, 3.919, 3.919], "principal_strains_to_fit_the_film_percent": [-0.9, -0.9], "atomic_planes": 7, "atoms_in_its_first_plane": {"Sr": 1, "O": 1}}, "on_switching": {"about": "The downward state is the upward one inverted. Each electrode keeps one registry in both polarities, but its bonding can change. The effective screening length is ε₀ times the barrier's change over the displacement field's, and is negative where that bonding outweighs the imperfect screening.", "either_electrode": {"electron_barrier_with_the_polarisation_pointing_away_less_towards_it_eV": {"r²SCAN+rVV10": 1.24, "PBEsol": 1.1, "LDA": 1.1, "RPBE": 1.13, "TASK": 1.37, "the_methods_agree_in_sign": "yes", "PBEsol_on_a_finer_k-mesh": 1.09, "r²SCAN+rVV10_with_spin": 1.09}, "r²SCAN+rVV10_effective_screening_length_A": 0.166}}, "polarised_upwards": {"outcome": "It stays polar, with 78% of the bulk's polarisation across its middle.", "between_the_outermost_cation_planes_A": 33.08, "barriers_at_the_bottom_and_top_eV": {"HSE06's edges on r²SCAN+rVV10's line-up": {"for_electrons": [1.78, 0.54], "for_holes": [1.6, 2.84]}, "r²SCAN+rVV10": {"for_electrons": [1.38, 0.14], "for_holes": [0.88, 2.12]}, "PBEsol": {"for_electrons": [1.05, -0.05], "for_holes": [0.8, 1.9]}, "LDA": {"for_electrons": [1.0, -0.1], "for_holes": [0.8, 1.9]}, "RPBE": {"for_electrons": [1.13, -0.01], "for_holes": [0.81, 1.94]}, "TASK": {"for_electrons": [1.6, 0.24], "for_holes": [1.06, 2.43]}, "PBEsol_on_a_finer_k-mesh": {"for_electrons": [1.07, -0.02], "for_holes": [0.78, 1.87]}, "r²SCAN+rVV10_with_spin": {"for_electrons": [1.16, 0.06], "for_holes": [1.11, 2.2]}}, "upward_field_in_the_film_MV_per_cm": {"r²SCAN+rVV10": -3.7, "PBEsol": -3.3, "LDA": -3.3, "RPBE": -3.4, "TASK": -4.1}, "r²SCAN+rVV10_in_the_middle": {"upward_polarisation_of_its_structure_at_no_field_uC_per_cm2": 34.9, "upward_displacement_field_uC_per_cm2": 33.2, "strain_across_the_film_percent": -1.2}, "r²SCAN+rVV10_cation_planes_from_the_bottom": {"height_A": [0.0, 2.01, 4.14, 6.13, 8.28, 10.26, 12.42, 14.4, 16.55, 18.54, 20.69, 22.68, 24.83, 26.82, 28.97, 30.96, 33.08], "cations'_offset_above_their_layer's_anions_A": [0.14, 0.14, 0.15, 0.13, 0.15, 0.13, 0.15, 0.13, 0.15, 0.13, 0.15, 0.13, 0.15, 0.13, 0.15, 0.13, 0.12], "that_offset_in_the_bulk_A": [0.2, 0.19, 0.2, 0.19, 0.2, 0.19, 0.2, 0.19, 0.2, 0.19, 0.2, 0.19, 0.2, 0.19, 0.2, 0.19, 0.2], "states_at_the_Fermi_level_per_eV_and_cation": [0.01, 0.00092, 8.2e-05, 5.7e-06, 1.9e-06, 8e-08, 6.2e-08, 2.1e-09, 1.4e-07, 4.3e-09, 2e-06, 1.1e-07, 3.3e-05, 4.9e-06, 0.0007, 0.00078, 0.024], "cations'_mean_Bader_charge_e": [2.3, 1.56, 2.29, 1.56, 2.29, 1.56, 2.29, 1.56, 2.29, 1.56, 2.29, 1.56, 2.29, 1.56, 2.29, 1.56, 2.28]}, "r²SCAN+rVV10_interfaces": {"bottom": {"outermost_cations_to_the_electrode's_first_plane_A": 2.01, "that_plane's_buckling_A": 0.12, "outermost_non-metals'_heights_beyond_those_cations_A": {"O": [0.14, 0.14]}, "contacts_from_the_film_to_the_electrode": [{"pair": "Ti–O", "per_nm2": 6.6, "shortest_and_mean_A": [2.07, 2.07]}, {"pair": "O–Sr", "per_nm2": 26.5, "shortest_and_mean_A": [2.65, 2.65]}, {"pair": "Ti–Sr", "per_nm2": 26.5, "shortest_and_mean_A": [3.37, 3.37]}, {"pair": "Ba–Sr", "per_nm2": 6.6, "shortest_and_mean_A": [3.96, 3.96]}], "Bader_charge_of_the_electrode's_nearer_half_e_per_nm2": 1.83, "outermost_non-metals'_mean_Bader_charges_e": {"O": -1.3}, "search": "Of 2 structures relaxed on PET-MAD, no other was distinct and low enough to try in DFT."}, "top": {"outermost_cations_to_the_electrode's_first_plane_A": 1.89, "that_plane's_buckling_A": 0.13, "outermost_non-metals'_heights_beyond_those_cations_A": {"O": [-0.12, -0.12]}, "contacts_from_the_film_to_the_electrode": [{"pair": "Ti–O", "per_nm2": 6.6, "shortest_and_mean_A": [1.83, 1.83]}, {"pair": "O–Sr", "per_nm2": 26.5, "shortest_and_mean_A": [2.84, 2.84]}, {"pair": "Ti–Sr", "per_nm2": 26.5, "shortest_and_mean_A": [3.37, 3.37]}, {"pair": "Ba–Sr", "per_nm2": 6.6, "shortest_and_mean_A": [4.07, 4.07]}], "Bader_charge_of_the_electrode's_nearer_half_e_per_nm2": 0.64, "outermost_non-metals'_mean_Bader_charges_e": {"O": -1.3}, "search": "Of 2 structures relaxed on PET-MAD, no other was distinct and low enough to try in DFT."}}, "r²SCAN+rVV10_structure": {"formula": "Ti9O36Ba8Sr4Ru3", "cell_A": [[3.886, 0.0, 0.0], [0.0, 3.886, 0.0], [0.0, 0.0, 49.001]], "atoms_x_y_z_A": "O 1.94 1.94 -6.07; Sr 3.89 3.89 -6.02; O 3.89 1.94 -4.07; O 1.94 3.89 -4.07; Ru 1.94 1.94 -4.01; O 1.94 1.94 -2.07; Sr 3.89 3.89 -1.95; O 1.94 3.89 -0.14; O 3.89 1.94 -0.14; Ti 1.94 1.94 0.00; O 1.94 1.94 1.88; Ba 3.89 3.89 2.01; O 1.94 3.89 4.00; O 3.89 1.94 4.00; Ti 1.94 1.94 4.14; O 1.94 1.94 6.00; Ba 3.89 3.89 6.13; O 1.94 3.89 8.13; O 3.89 1.94 8.13; Ti 1.94 1.94 8.28; O 1.94 1.94 10.13; Ba 3.89 3.89 10.26; O 1.94 3.89 12.27; O 3.89 1.94 12.27; Ti 1.94 1.94 12.42; O 1.94 1.94 14.27; Ba 3.89 3.89 14.40; O 1.94 3.89 16.40; O 3.89 1.94 16.40; Ti 1.94 1.94 16.55; O 1.94 1.94 18.41; Ba 3.89 3.89 18.54; O 1.94 3.89 20.54; O 3.89 1.94 20.54; Ti 1.94 1.94 20.69; O 1.94 1.94 22.55; Ba 3.89 3.89 22.68; O 1.94 3.89 24.68; O 3.89 1.94 24.68; Ti 1.94 1.94 24.83; O 1.94 1.94 26.69; Ba 3.89 3.89 26.82; O 1.94 3.89 28.82; O 3.89 1.94 28.82; Ti 1.94 1.94 28.97; O 1.94 1.94 30.83; Ba 3.89 3.89 30.96; O 1.94 3.89 32.96; O 3.89 1.94 32.96; Ti 1.94 1.94 33.08; O 1.94 1.94 34.90; Sr 3.89 3.89 35.03; O 3.89 1.94 36.88; O 1.94 3.89 36.88; Ru 1.94 1.94 36.95; O 1.94 1.94 38.93; Sr 3.89 3.89 38.98; O 3.89 1.94 40.92; O 1.94 3.89 40.92; Ru 1.94 1.94 40.96"}}, "notes_on_the_results": {"doubts": ["In this stack, spin moves r²SCAN+rVV10's barriers by up to 0.225 eV (9.9% of its gap), and the voltage across the film from -1.240 to -1.093 V (by 12%).", "In this stack, in r²SCAN+rVV10 a band edge at a face is within 0.3 eV of the Fermi level or past it, so carriers may spill into the film and screen it more than they would with the true gap."]}, "run_times": ["r²SCAN+rVV10 relaxation of the film's bulk crystal in VASP, 2 runs (5 atoms): 387 to 494 s each on 32 vCPUs (AMD EPYC).", "r²SCAN+rVV10, PBEsol, LDA, RPBE, TASK band edges of the film's bulk crystal in VASP (5 atoms): 48 s on 32 vCPUs (AMD EPYC).", "HSE06 band edges of the film's bulk crystal in VASP (5 atoms): 437 s on 32 vCPUs (AMD EPYC).", "r²SCAN+rVV10 Berry phases and PBEsol optical permittivity of the film's bulk crystal in VASP (5 atoms): 435 s on 32 vCPUs (AMD EPYC).", "r²SCAN+rVV10 relaxation of an electrode's bulk crystal in VASP (5 atoms): 482 s on 16 vCPUs (AMD EPYC).", "search for an interface's structure with the learned potential PET-MAD, 2 runs (35 atoms): 50 to 72 s each on 8 vCPUs (Intel Xeon).", "first relaxation of a capacitor with the learned potential PET-MAD (60 atoms): 21 s on 8 vCPUs (Intel Xeon).", "r²SCAN+rVV10 relaxation of a capacitor in VASP, with steps from PET-MAD (60 atoms): 1,334 s on 32 vCPUs (AMD EPYC).", "r²SCAN+rVV10 single point of a capacitor in VASP, with Bader charges by critic2 (60 atoms): 409 s on 32 vCPUs (Intel Xeon).", "PBEsol, LDA, RPBE single points of a capacitor in VASP (60 atoms): 448 s on 32 vCPUs (AMD EPYC).", "PBEsol single point of a capacitor in VASP (60 atoms): 497 s on 32 vCPUs (AMD EPYC).", "r²SCAN+rVV10 single point of a capacitor with spin in VASP (60 atoms): 1,391 s on 32 vCPUs (AMD EPYC).", "TASK single point of a capacitor in VASP (60 atoms): 393 s on 32 vCPUs (AMD EPYC).", "r²SCAN+rVV10 band edges and Berry phase of a crystal that repeats the film's middle in VASP (5 atoms): 64 s on 32 vCPUs (AMD EPYC)."]}